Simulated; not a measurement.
{"formula": "Ni9Zn2Sn", "space_group": "P4/mmm", "property": "band gap", "method": {"name": "HSE06, without phonons or spin–orbit coupling", "program": "dft", "known_error": "In our tests HSE06 closed several narrow gaps, of up to 0.3 eV, and an optical one of 0.75 eV. A zero can also be false where the real crystal has a lower symmetry."}, "notes": ["The remaining notes are on the crystal's structure and ground state.", "r²SCAN can give a metal moments that are too large, or that the real one lacks, and can choose the wrong order."], "caution": "The crystal's structure or ground state is in some doubt; see the notes after the results.", "structure": {"cell": {"a": 3.615, "c": 10.605}, "sites": [["Ni", "1a", 0, 0, 0], ["Ni", "2e", 0, 0.5, 0.5], ["Ni", "2g", 0, 0, 0.338], ["Ni", "4i", 0, 0.5, 0.1781], ["Zn", "2h", 0.5, 0.5, 0.3398], ["Sn", "1c", 0.5, 0.5, 0]], "relaxed_in": "r²SCAN", "starting_structure": "a calculated one from the Alexandria database"}, "values": {"band_gap_eV": 0.0}, "ground_state": {"method": "r²SCAN", "program": "dft", "energy_above_hull_meV_per_atom": 26, "band_gap_eV": 0.0, "band_gap_with_spin_orbit_eV": 0.0, "magnetic_order": "ferromagnetic", "kind_of_order_is_decided_in_this_method": false}, "notes_on_the_results": {"notes": ["Neither spin has a gap at the Fermi level in HSE06.", "The remaining notes are on the crystal's structure and ground state.", "The magnetic order is undecided, since the lowest states are too close to rank with confidence."]}, "run_times": {"this_property": ["HSE06 single point with band energies (12 atoms, 128 k-points, bands at 8 k-points, spin-polarised): 66 s on 16 vCPUs (AMD EPYC).", "HSE06 single point (12 atoms, 128 k-points, spin-polarised): 58 s on 16 vCPUs (AMD EPYC).", "Together these used 33 vCPU-minutes."]}}